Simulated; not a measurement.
{"material": "amorphous SiO₂/largely crystalline HfO₂ with an oxide layer of Tm, at 3.6×10¹⁴ cations/cm²", "family": "thinner and thicker dipole layers between amorphous silica and largely crystalline hafnia", "design": {"dopant": "Tm", "codopant": null, "share": 50, "cations": 4}, "added_cations_1e14_per_cm2": {"Tm": 3.63}, "method": "Learned potentials made this structure. NEP89 quenched the two films, and PET-MAD relaxed them, and then, with every mass set to 25 u, melted the middle of the stack at 5000 K, held it at 3200 K for 4.5 ps, cooled it to 1400 K in 9 ps and then to 100 K, and relaxed it. r²SCAN in our DFT code at 500 eV (PAW, Γ point, dipole correction) then relaxed it for up to 12 steps, towards 0.12 eV/Å. Atoms tagged 0 stayed where the potentials put them, and those tagged 2 moved as one body. The undoped stacks' and crystalline oxides' values were calculated beforehand in our DFT code, with the same PAW files. A threshold shift is the vacuum step of a blank, which is the same stack with a layer of HfO₂, less this stack's. The learned potential is poor for open 4f shells, so it melted Lu in place of Tm, and only the DFT relaxation tells the two apart. There Tm is trivalent, with its 4f electrons held in the core, so their levels are left out of the gap. The blank's layer has as many cations as this one. What HSE06 adds to the blank is taken from a blank with eight. No cell was tested for whether bonds still join the silica to the hafnia.", "check_against_measurements": "At this dose the method failed its check. With La, Al and Y, mean shifts from the blank were 0.165 V off, where predicting no shift gives 0.166, though the three came out in the measured order. From the stack with no layer, which wasn't the check's zero, they were 0.05 V off. The measured values were interpolated or scaled from other doses, and the other elements and quantities are unchecked at this one. No measured shift was compared for Tm.", "limits": "There is no silicon channel, gate metal or fixed charge, and the layer was put at the interface by hand. The potentials have no explicit long-range electrostatics. PET-MAD's energies favour large dipoles more than r²SCAN's do, so it probably exaggerates differences between layers. The slab's free faces can set its gap. The melt's height is fixed by an assumed volume for each oxide, which the added thickness mostly repeats.", "note": "This is one small glass. Its step scatters from glass to glass by 0.6 to 1.2 V, depending on the layer, so only the mean of many is a prediction. A state's shares are as our DFT code divides it among the atoms, and another division would give other shares.", "caution": "Some of these results are doubtful; see the notes after them.", "zero_of_the_shifts": "The blank only adds HfO₂ to HfO₂, which should shift nothing, yet its vacuum step lies 0.21 ± 0.05 V from that of the stack with no layer, for an unknown cause. So the zero of these shifts is unsure by about that much, and those from the blank were mostly more negative than the measured ones. This layer's mean shift is negative from the blank and positive from the stack with no layer, so the calculation doesn't show which way it moves a threshold.", "threshold_shift_of_all_cells_V": {"mean": -0.012, "standard_error": 0.068, "cells": 128, "mean_from_the_stack_with_no_layer": 0.201}, "r2SCAN": {"vacuum_step_hafnia_less_silica_eV": -0.214, "slab_gap_eV": 3.899, "highest_filled_state_shares": {"O": 0.96, "Si": 0.0, "Hf": 0.04, "Tm": 0.0}, "lowest_empty_state_shares": {"O": 0.66, "Si": 0.16, "Hf": 0.08, "Tm": 0.1}, "threshold_shift_V": -0.547, "largest_force_left_eV_per_angstrom": 0.096, "dopants": {"Tm": {"effective_coordination_number": 4.43, "oxygen_bond_angstrom": 2.157, "share_of_its_oxygens_on_Si": 0.5, "share_of_its_oxygens_on_Hf": 0.67}}, "Si_O_Si_bridges": 44, "oxygens_on_one_Si": 9, "O_O_bonds": 0}, "structure_from_the_learned_potentials": {"cell_angstrom": [10.5, 10.5, 28.0], "elements": "O Si O O O Si Si Si Si O O Si O O Si O O Si O O O Si O O O O O Si Si Si O O O O O Si O Si O Si O O O Si Si O O O Si Si O O Si O Si O O O O O O Si O O Si O O O O O O Si Hf O O Hf O Hf O Hf O O Hf O Hf O O O O O Hf Hf Hf O O Hf O O O Hf O Hf O Hf O O O O Hf Hf Hf Hf O Hf O O O Hf O O O O O Hf O Hf O O O O Hf O O O O Hf O O O O O Hf O O Tm O Tm Tm O O O O Tm O", "tags": "0001011010000111101011011110001101000101110000011001111010000110010101112222112111222211111122212211222211112211122221122121221111122111212222111111111111", "positions_angstrom": [[9.705, 2.914, 5.354], [5.353, 4.503, 6.765], [2.316, 9.972, 5.879], [6.656, 3.701, 10.641], [0.91, 6.389, 7.695], [6.734, 6.981, 14.222], [5.703, 8.387, 10.353], [0.956, 6.766, 6.095], [0.914, 8.412, 11.199], [6.154, 0.969, 7.96], [7.594, 1.298, 5.792], [10.492, 2.656, 8.504], [0.578, 3.699, 7.409], [7.348, 8.37, 10.652], [5.153, 3.583, 9.777], [1.452, 7.365, 10.067], [2.768, 10.348, 10.165], [9.18, 1.547, 6.131], [5.496, 9.918, 9.893], [6.654, 5.392, 6.386], [1.283, 3.579, 11.649], [3.43, 9.658, 11.524], [1.204, 1.643, 8.882], [0.38, 9.783, 10.455], [10.232, 8.868, 14.828], [5.826, 6.992, 9.525], [8.864, 3.968, 11.845], [7.882, 5.614, 7.391], [3.874, 9.891, 6.415], [2.011, 6.292, 8.88], [2.241, 6.667, 17.733], [4.419, 8.258, 11.354], [5.508, 2.968, 6.248], [2.662, 5.754, 12.183], [10.183, 0.298, 5.781], [0.75, 9.684, 6.344], [4.953, 0.424, 5.713], [7.5, 7.041, 9.644], [9.308, 1.839, 7.729], [2.532, 4.555, 11.161], [10.111, 1.693, 12.384], [4.08, 4.039, 10.916], [0.666, 5.363, 5.272], [6.073, 1.426, 6.395], [3.725, 6.947, 6.578], [9.153, 5.271, 6.546], [5.13, 4.514, 8.386], [2.093, 4.886, 9.614], [10.326, 3.331, 12.337], [10.303, 4.247, 6.088], [4.221, 5.457, 6.12], [9.691, 3.416, 9.7], [1.305, 0.024, 9.314], [10.263, 7.97, 12.245], [8.307, 4.287, 10.152], [3.804, 10.355, 7.98], [9.682, 1.196, 14.873], [2.442, 7.147, 5.642], [4.506, 8.368, 6.341], [0.769, 9.697, 7.978], [0.193, 8.203, 5.878], [9.375, 8.503, 13.509], [5.978, 5.823, 13.239], [7.91, 7.113, 8.041], [4.909, 0.551, 8.929], [2.178, 8.837, 12.208], [7.689, 4.542, 8.612], [4.673, 2.022, 9.591], [3.37, 6.848, 8.174], [4.34, 0.115, 12.389], [8.33, 5.935, 10.477], [8.986, 1.049, 13.378], [0.889, 6.55, 22.289], [0.881, 2.548, 20.721], [0.889, 5.073, 20.905], [4.387, 1.296, 22.302], [7.866, 9.828, 16.643], [4.312, 2.151, 15.197], [2.638, 5.399, 22.721], [7.996, 2.498, 18.647], [1.134, 1.158, 16.755], [0.434, 3.525, 16.684], [6.136, 3.959, 21.195], [6.139, 0.147, 22.728], [0.885, 1.292, 22.301], [7.885, 10.326, 20.907], [4.71, 6.012, 17.82], [2.709, 3.792, 18.587], [2.705, 9.082, 19.142], [6.334, 1.259, 18.345], [6.79, 3.81, 12.955], [0.818, 2.504, 18.475], [7.887, 6.548, 22.292], [4.384, 7.796, 20.714], [0.887, 10.328, 20.9], [9.424, 4.45, 15.666], [2.636, 2.589, 22.676], [7.882, 2.549, 20.716], [2.498, 1.31, 18.963], [2.516, 10.313, 17.611], [6.139, 7.839, 22.669], [7.886, 1.297, 22.3], [4.388, 10.324, 20.913], [2.637, 3.957, 21.2], [9.706, 3.585, 19.156], [0.76, 9.218, 17.2], [4.128, 1.09, 17.096], [7.533, 1.708, 13.11], [6.137, 9.211, 21.197], [9.636, 9.213, 21.186], [4.416, 2.47, 18.576], [1.232, 2.343, 15.094], [4.057, 9.041, 16.929], [4.388, 6.544, 22.296], [2.631, 7.842, 22.667], [9.629, 2.593, 22.678], [7.883, 7.799, 20.707], [9.752, 10.358, 16.506], [4.849, 3.575, 16.76], [9.638, 5.404, 22.719], [4.386, 5.072, 20.906], [8.22, 7.401, 13.706], [9.637, 7.844, 22.657], [3.128, 5.127, 16.888], [4.384, 2.545, 20.716], [2.636, 9.21, 21.192], [6.162, 3.728, 19.059], [5.194, 3.006, 13.665], [10.016, 6.205, 15.972], [0.037, 3.712, 13.941], [4.145, 7.79, 18.562], [9.638, 0.149, 22.717], [6.137, 5.397, 22.72], [2.73, 3.594, 15.453], [5.736, 8.261, 13.914], [5.952, 10.168, 17.174], [2.632, 0.147, 22.72], [8.108, 3.737, 17.072], [7.886, 5.076, 20.904], [0.889, 7.798, 20.703], [6.134, 2.59, 22.671], [9.635, 3.961, 21.2], [5.823, 8.941, 18.838], [7.831, 4.264, 14.478], [6.399, 4.99, 17.131], [6.699, 6.514, 15.742], [1.132, 7.443, 16.052], [3.941, 6.804, 13.369], [8.593, 9.952, 13.134], [2.934, 6.412, 15.188], [2.705, 1.204, 14.514], [5.723, 0.58, 15.236], [6.149, 10.339, 13.401], [9.508, 1.179, 18.135]]}, "structure_after_r2SCAN": {"cell_angstrom": [10.5, 10.5, 28.0], "elements": "O Si O O O Si Si Si Si O O Si O O Si O O Si O O O Si O O O O O Si Si Si O O O O O Si O Si O Si O O O Si Si O O O Si Si O O Si O Si O O O O O O Si O O Si O O O O O O Si Hf O O Hf O Hf O Hf O O Hf O Hf O O O O O Hf Hf Hf O O Hf O O O Hf O Hf O Hf O O O O Hf Hf Hf Hf O Hf O O O Hf O O O O O Hf O Hf O O O O Hf O O O O Hf O O O O O Hf O O Tm O Tm Tm O O O O Tm O", "tags": "0001011010000111101011011110001101000101110000011001111010000110010101112222112111222211111122212211222211112211122221122121221111122111212222111111111111", "positions_angstrom": [[9.705, 2.914, 5.354], [5.353, 4.503, 6.765], [2.316, 9.972, 5.879], [6.618, 3.69, 10.593], [0.91, 6.389, 7.695], [6.624, 6.979, 14.084], [5.669, 8.388, 10.33], [0.956, 6.766, 6.095], [0.866, 8.398, 11.16], [6.154, 0.969, 7.96], [7.594, 1.298, 5.792], [10.492, 2.656, 8.504], [0.578, 3.699, 7.409], [7.31, 8.372, 10.636], [5.121, 3.575, 9.762], [1.44, 7.369, 10.036], [2.725, 10.333, 10.134], [9.18, 1.547, 6.131], [5.504, 9.931, 9.894], [6.654, 5.392, 6.386], [1.249, 3.551, 11.596], [3.359, 9.65, 11.492], [1.204, 1.643, 8.882], [0.338, 9.782, 10.439], [10.107, 8.844, 14.694], [5.8, 6.999, 9.491], [8.803, 3.961, 11.79], [7.882, 5.614, 7.391], [3.874, 9.891, 6.415], [2.011, 6.292, 8.88], [2.066, 6.614, 17.618], [4.34, 8.263, 11.267], [5.508, 2.968, 6.248], [2.591, 5.753, 12.114], [10.183, 0.298, 5.781], [0.75, 9.684, 6.344], [4.953, 0.424, 5.713], [7.474, 7.047, 9.636], [9.308, 1.839, 7.729], [2.492, 4.532, 11.123], [10.047, 1.678, 12.247], [4.044, 4.026, 10.895], [0.666, 5.363, 5.272], [6.073, 1.426, 6.395], [3.725, 6.947, 6.578], [9.153, 5.271, 6.546], [5.13, 4.514, 8.386], [2.078, 4.868, 9.571], [10.267, 3.313, 12.24], [10.303, 4.247, 6.088], [4.221, 5.457, 6.12], [9.691, 3.428, 9.687], [1.272, 0.025, 9.312], [10.191, 7.921, 12.15], [8.287, 4.291, 10.145], [3.804, 10.355, 7.98], [9.558, 1.17, 14.729], [2.442, 7.147, 5.642], [4.506, 8.368, 6.341], [0.769, 9.697, 7.978], [0.193, 8.203, 5.878], [9.262, 8.48, 13.374], [5.85, 5.828, 13.12], [7.91, 7.113, 8.041], [4.909, 0.551, 8.929], [2.124, 8.81, 12.186], [7.689, 4.542, 8.612], [4.643, 2.013, 9.581], [3.37, 6.848, 8.174], [4.254, 0.118, 12.342], [8.29, 5.94, 10.471], [8.908, 1.032, 13.224], [0.709, 6.532, 22.116], [0.7, 2.53, 20.548], [0.708, 5.055, 20.732], [4.207, 1.278, 22.128], [7.707, 9.816, 16.482], [4.163, 2.115, 15.07], [2.458, 5.382, 22.548], [7.833, 2.451, 18.492], [0.963, 1.133, 16.615], [0.319, 3.522, 16.555], [5.956, 3.941, 21.022], [5.959, 0.13, 22.554], [0.705, 1.275, 22.128], [7.705, 10.309, 20.734], [4.544, 5.995, 17.645], [2.552, 3.766, 18.441], [2.536, 9.054, 18.97], [6.158, 1.229, 18.194], [6.662, 3.814, 12.867], [0.651, 2.48, 18.338], [7.707, 6.531, 22.118], [4.203, 7.779, 20.54], [0.707, 10.31, 20.726], [9.298, 4.425, 15.557], [2.455, 2.572, 22.502], [7.702, 2.532, 20.542], [2.339, 1.281, 18.812], [2.351, 10.298, 17.461], [5.959, 7.821, 22.496], [7.706, 1.28, 22.126], [4.208, 10.306, 20.739], [2.457, 3.94, 21.026], [9.529, 3.556, 18.984], [0.58, 9.201, 17.086], [3.968, 1.067, 16.947], [7.462, 1.705, 12.976], [5.956, 9.193, 21.024], [9.456, 9.196, 21.012], [4.27, 2.444, 18.423], [1.1, 2.31, 14.972], [3.888, 9.015, 16.762], [4.207, 6.526, 22.123], [2.45, 7.824, 22.493], [9.449, 2.576, 22.504], [7.702, 7.781, 20.533], [9.594, 10.344, 16.374], [4.708, 3.55, 16.604], [9.458, 5.386, 22.546], [4.206, 5.055, 20.733], [8.108, 7.378, 13.546], [9.457, 7.827, 22.483], [2.963, 5.085, 16.774], [4.203, 2.528, 20.543], [2.455, 9.192, 21.018], [6.0, 3.708, 18.889], [5.101, 2.956, 13.558], [9.795, 6.202, 15.866], [-0.075, 3.694, 13.836], [3.972, 7.77, 18.406], [9.458, 0.132, 22.544], [5.957, 5.38, 22.546], [2.596, 3.555, 15.317], [5.65, 8.275, 13.779], [5.789, 10.142, 17.031], [2.452, 0.13, 22.547], [7.957, 3.674, 16.906], [7.706, 5.059, 20.731], [0.709, 7.781, 20.53], [5.954, 2.572, 22.497], [9.455, 3.943, 21.027], [5.656, 8.914, 18.675], [7.704, 4.276, 14.368], [6.262, 4.974, 16.987], [6.57, 6.536, 15.607], [0.949, 7.411, 15.968], [3.797, 6.882, 13.315], [8.521, 9.936, 12.965], [2.747, 6.389, 15.075], [2.556, 1.164, 14.382], [5.584, 0.564, 15.11], [6.097, 10.363, 13.285], [9.344, 1.143, 17.995]]}, "notes_on_the_results": {"known_limit": "Where our DFT code holds a lanthanide's 4f shell in the core, it uses pslibrary's PAW files with an added f projector. That projector was set by agreement with VASP, so a repeat in VASP isn't wholly independent. "}, "run_times": ["melt and quench of 2 cells with the learned potential PET-MAD, 64 runs (154 atoms): 1,906 to 5,126 s each on 4 vCPUs (AMD EPYC, Intel Xeon).", "r²SCAN relaxation in our DFT code, 128 runs (154 atoms): 114 to 823 s each on 16 vCPUs (AMD EPYC, Intel Xeon).", "HSE06 single point in our DFT code, 4 runs (154 atoms): 477 to 564 s each on 16 vCPUs (AMD EPYC)."]}